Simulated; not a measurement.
{"formula": "Cd2ScPaO6", "space_group": "R3", "property": "spin–orbit splittings at the band edges", "method": {"name": "r²SCAN with spin–orbit coupling", "program": "dft", "known_error": "In our tests on 11 semiconductors with no atom heavier than tellurium, r²SCAN's split-off energies were typically 5% under the measured ones (in Carrier and Wei, arXiv:cond-mat/0403409), while its gaps are usually too narrow, and its spin splittings have had only one test against measurement (Sakano et al., arXiv:1205.3005)."}, "notes": ["The bands, and so the gap, were made self-consistent with spin–orbit coupling, with no atom moved.", "Coordinates of k are in the reciprocal axes of the conventional cell.", "The remaining notes are on the crystal's structure and ground state.", "Few compounds of Pa have been made, so a missing competing phase is likelier than usual.", "Where empty 5f levels set the gap, that in r²SCAN can be far narrower than a hybrid functional's, and we haven't tested it against measurement."], "structure": {"cell": {"a": 5.637, "c": 14.814}, "sites": [["Cd", "3a", 0, 0, 0], ["Cd", "3a", 0, 0, 0.5003], ["Sc", "3a", 0, 0, 0.2207], ["Pa", "3a", 0, 0, 0.7204], ["O", "9b", 0.0532, 0.3446, 0.2926], ["O", "9b", 0.0568, 0.7005, 0.7946]], "relaxed_in": "r²SCAN", "starting_structure": "a calculated one from the Alexandria database"}, "values": {"r²SCAN_gap_without_the_coupling_eV": 3.16, "r²SCAN_gap_with_the_coupling_eV": 3.05, "valence_top_at": "near k = (0.04, 0.29, 0.63)", "conduction_bottom_at": "Γ", "valence_spin_splitting_meV": 130, "conduction_spin_splitting_meV": 0, "conduction_spin_splitting_coefficient_α_eV_Å": "under 0.05"}, "ground_state": {"method": "r²SCAN", "program": "dft", "energy_above_hull_meV_per_atom": 51, "magnetic_order": "none"}, "notes_on_the_results": {"notes": ["Without the coupling, neither edge is a threefold level that lies clear of the other bands, so no split-off energy is given.", "Spins at the valence edge: the band's two branches lie 134 meV apart. The edge is a valley away from the k-points at which time reversal makes them meet, so it has no linear coefficient. Of such points the band comes nearest to the edge at the zone-boundary point k = (0.5, 0, 0.5), 20 meV lower, near which its branches part by 2αk, with α of 0.25 eV Å roughly along [2 3 0] and next to nothing across it.", "Spins at the conduction edge: the band's two branches lie within 1 meV of each other. Near Γ they have no splitting that is linear in k, or one with a coefficient under 0.05 eV Å. The fit gives about 0.039, which is too small to be resolved here."]}, "run_times": {"this_property": ["r²SCAN+SOC single point with band energies (10 atoms, 4×4×4 k-mesh, with a search for the band edges over many further k-points): 29 s on 16 vCPUs (Intel Xeon)."]}}